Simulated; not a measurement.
{"formula": "RbPO3", "space_group": "P2_1/c", "property": "spin–orbit splittings at the band edges", "method": {"name": "r²SCAN with spin–orbit coupling", "program": "dft", "known_error": "In our tests on 11 semiconductors with no atom heavier than tellurium, r²SCAN's split-off energies were typically 5% under the measured ones (in Carrier and Wei, arXiv:cond-mat/0403409), while its gaps are usually too narrow, and its spin splittings have had only one test against measurement (Sakano et al., arXiv:1205.3005)."}, "notes": ["The bands, and so the gap, were made self-consistent with spin–orbit coupling, with no atom moved.", "The crystal has an inversion, which with time reversal keeps every level twofold, so no band's spins are split.", "Coordinates of k are in the reciprocal axes of the conventional cell.", "The remaining notes are on the crystal's structure and ground state.", "The gap in r²SCAN is typically 20 to 30% too narrow, by our tests."], "values": {"r²SCAN_gap_without_the_coupling_eV": 6.06, "r²SCAN_gap_with_the_coupling_eV": 6.06, "valence_top_at": "near k = (0.25, 0, −0.33)", "conduction_bottom_at": "Γ", "valence_spin_splitting_meV": 0, "valence_spin_splitting_coefficient_α_eV_Å": 0, "conduction_spin_splitting_meV": 0, "conduction_spin_splitting_coefficient_α_eV_Å": 0}, "structure": {"cell": {"a": 6.49, "b": 4.234, "c": 13.142, "beta": 113.26}, "sites": [["Rb", "4e", 0.186, 0.1393, 0.4084], ["P", "4e", 0.3607, 0.507, 0.679], ["O", "4e", 0.1516, 0.1432, 0.1767], ["O", "4e", 0.3647, 0.6596, 0.5779], ["O", "4e", 0.4349, 0.7447, 0.2811]], "relaxed_in": "r²SCAN", "starting_structure": "a measured one from the Crystallography Open Database"}, "ground_state": {"method": "r²SCAN", "program": "dft", "energy_above_hull_meV_per_atom": 0, "magnetic_order": "none"}, "notes_on_the_results": {"notes": ["Without the coupling, neither edge is a threefold level that lies clear of the other bands, so no split-off energy is given."]}, "run_times": {"this_property": ["r²SCAN+SOC single point with band energies (20 atoms, 36 k-points, with a search for the band edges over many further k-points): 17 s on 16 vCPUs (AMD EPYC)."]}}